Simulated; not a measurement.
{"formula": "BaVOF4", "space_group": "Fdd2", "property": "lattice thermal conductivity", "of": {"temperature_K": 300}, "method": {"name": "the phonons' Boltzmann equation with three-phonon, four-phonon and isotope scattering but none by spins, and wave-like tunnelling between branches, on forces from r²SCAN+U", "program": "The DFT code, phono3py 4.13 and FourPhonon 1.3, with our own scripts for the force constants", "known_error": "In our test of r²SCAN near 300 K on 7 crystals with such strongly damped phonons, it was typically a factor of 1.4 from the measured value, and mostly too low. None of those was a metal or a magnet, or held hydrogen."}, "notes": ["The conductivity is a mean over directions, for the perfect lattice as it is at 0 K, whether or not that survives to this temperature.", "The force constants were fitted to the forces in 70 randomly displaced supercells, with Born charges found by perturbation theory with PBEsol+U, on the crystal as relaxed in that, with a U of 2.4 eV on V.", "The forces are those of the ferromagnetic state that was calculated, at 0 K. Heat that the spins carry is left out, and so is their scattering of phonons. That scattering would lower the lattice's part, above all where the spins are disordered. In our test at 300 K, MnF₂, MnO and MnTe, and NiO and Fe₂O₃ with a U, came out at 0.7 to 1.4 times their measured conductivities, but Cr₂O₃ at 3.4 times.", "The strongest bonds set the cubic forces' share, which says little of a loosely held atom.", "The carriers' medians are weighted by the heat that each mode carries, and that of the free path needn't be the product of the other two. These medians follow whichever modes still carry the heat, so more scattering can raise them.", "Branches are counted from the lowest at each wavevector.", "The phonons' mesh has 180 wavevectors, and a listed mode's share of the heat is that of all its equivalent wavevectors together. The modes nearest Γ also stand for the longer waves that the mesh misses, so their shares, and those of the lowest frequencies, depend on the mesh. The four-phonon rates are sampled at random, so the lifetime and share of a mode that is scattered mostly that way can be far off.", "Tunnelling between branches is in the conductivity, and is left out of the shares of the heat and of the medians.", "The grains' walls are taken to scatter every phonon.", "An element's sites are numbered in the order in which the structure lists them.", "The heat capacity and the diffusivity too are the vibrations' alone.", "Wavevectors q are in the reciprocal axes of the conventional cell.", "The remaining notes are on the crystal's structure and ground state.", "A real form can lie above another if it is made at high pressure or temperature. DFT can also misrank two forms, as r²SCAN puts rutile above anatase, and hcp Co above bcc.", "In our tests on five chlorides and bromides, the gap in r²SCAN with a U was up to 1.5 eV too narrow. We have tested no fluoride, whose gap may be several eV too narrow.", "r²SCAN+U can choose the wrong magnetic order, or give one to a crystal that really has none.", "A U can give moments to a compound with one d electron that really has none, as it does the metal SrVO₃, and VO₂, whose ions really pair."], "caution": "Some of these results are doubtful; see the notes after them.", "values": {"conductivity_W_per_m_K": 0.93, "conductivity_by_axis_W_per_m_K": null, "isotopically_pure_conductivity_W_per_m_K": 0.93, "conductivity_in_100_nm_grains_W_per_m_K": 0.87, "frequency_below_which_heat_is_carried_in_100_nm_grains_cm-1": {"50%": 44, "90%": 184}, "percent_of_heat_by_the_lowest_three_branches_in_100_nm_grains": 51, "lattice_thermal_diffusivity_mm2_per_s": 0.38, "isochoric_heat_capacity_MJ_per_m3_K": 2.41, "heat_carriers": {"median_free_path_nm": 5.5, "median_speed_km_per_s": 1.8, "median_lifetime_ps": 3.0, "percent_of_heat_capacity_that_carries_half_the_heat": 0.95}, "frequency_below_which_heat_is_carried_cm-1": {"50%": 41, "90%": 166}, "percent_of_heat_by_frequency_cm-1": {"0 to 50": 61, "50 to 100": 24, "100 to 150": 4, "150 to 200": 3, "200 to 250": 2, "250 to 300": 1, "300 to 350": 1, "over 350": 4}, "percent_of_heat_by_branch": {"1": 23, "2": 24, "3": 8, "4": 5, "5": 6, "6": 4, "7 to 84": 31}, "modes_that_carry_the_most_heat": [{"branch": 3, "at": "q = (0, 1/3, 0)", "equivalent_wavevectors": 2, "frequency_cm-1": 18, "speed_km_per_s": 4.2, "lifetime_ps": 18, "percent_of_heat": 3.5}, {"branch": 1, "at": "q = (0, 1/3, 1/5)", "equivalent_wavevectors": 4, "frequency_cm-1": 19, "speed_km_per_s": 1.9, "lifetime_ps": 14, "percent_of_heat": 3.2}, {"branch": 2, "at": "q = (0, 1/3, 1/5)", "equivalent_wavevectors": 4, "frequency_cm-1": 23, "speed_km_per_s": 2.4, "lifetime_ps": 8.9, "percent_of_heat": 3.1}, {"branch": 2, "at": "q = (0, 1/3, 0)", "equivalent_wavevectors": 2, "frequency_cm-1": 9, "speed_km_per_s": 2.2, "lifetime_ps": 59, "percent_of_heat": 3.0}, {"branch": 1, "at": "q = (0, 1/3, 0)", "equivalent_wavevectors": 2, "frequency_cm-1": 8, "speed_km_per_s": 1.9, "lifetime_ps": 69, "percent_of_heat": 2.8}, {"branch": 2, "at": "q = (0, 0, 1/5)", "equivalent_wavevectors": 2, "frequency_cm-1": 20, "speed_km_per_s": 2.2, "lifetime_ps": 14, "percent_of_heat": 2.5}, {"branch": 2, "at": "q = (1/3, 1/3, 0)", "equivalent_wavevectors": 4, "frequency_cm-1": 32, "speed_km_per_s": 2.1, "lifetime_ps": 5.1, "percent_of_heat": 2.4}, {"branch": 5, "at": "q = (0, 0, 1/5)", "equivalent_wavevectors": 2, "frequency_cm-1": 44, "speed_km_per_s": 4.2, "lifetime_ps": 3.8, "percent_of_heat": 2.4}], "heat_capacity_weighted_anharmonic_linewidth_percent_of_frequency": 5.8, "cubic_forces_at_classical_thermal_displacements_percent_of_harmonic": 17, "four_phonon_percent_of_heat_carrying_phonons_scattering": 21, "tunnelling_percent_of_conductivity": 41}, "structure": {"cell": {"a": 7.869, "b": 27.661, "c": 7.36}, "sites": [["Ba", "16b", 0.0088, 0.1955, 0], ["V", "16b", -0.002, 0.1729, 0.5045], ["O", "16b", 0.0897, 0.4536, 0.8195], ["F", "16b", 0.0172, 0.1186, 0.6775], ["F", "16b", 0.0888, 0.2811, 0.8347], ["F", "16b", 0.083, 0.1376, 0.3018], ["F", "16b", 0.0861, 0.0493, 0.9205]], "relaxed_in": "r²SCAN+U (U = 1 eV on V)", "starting_structure": "a measured one from the Crystallography Open Database"}, "ground_state": {"method": "r²SCAN+U", "program": "dft", "energy_above_hull_meV_per_atom": 15, "magnetic_order": "ferromagnetic", "kind_of_order_is_decided_in_this_method": false}, "notes_on_the_results": {"notes": ["The values by direction aren't settled, since the mesh of phonons is too coarse for them.", "The conductivity would be 18% higher without four-phonon scattering, and 2% higher in the relaxation-time approximation.", "Tunnelling isn't calculated again for the mean values without four-phonon scattering, with one isotope of each element and in grains, but is held at 0.38 W/(m K).", "By the fitted force constants, the lowest optical mode at Γ is 30 cm⁻¹, with 48% of its kinetic energy on Ba and 46% on F (22% on F4 and 15% on F2); and the lowest mode of the waves that double the cell, at the zone-boundary point q = (0, 1, 0), is 22 cm⁻¹, moving the atoms mostly along a, with 51% of its kinetic energy on Ba, 25% on F and 17% on V. Under 40 cm⁻¹ the fit can be off by tens of cm⁻¹, and can hide a weak instability.", "At 300 K its phonons are strongly damped. Heat then also shifts their frequencies, which is left out, and can change the value by a third or more.", "A separate calculation of its harmonic spectrum, by frozen waves, found no imaginary mode at its own wavevectors.", "The remaining notes are on the crystal's structure and ground state.", "The crystal lies 15 meV per atom above another structure of this formula, one built by analogy with a form of BaTiOF₄, in space group Pca2_1.", "The magnetic order is undecided, since the lowest states are too close to rank with confidence."]}, "run_times": {"this_property": ["Drawing of randomly displaced supercells: 4 s on 4 vCPUs (AMD EPYC).", "r²SCAN+U single point, 74 runs (spin-polarised): from 17 s (84 atoms, 2 k-points) to 2.7 min (140 atoms, 2×2×2 k-mesh) on 16 vCPUs (AMD EPYC), summing to 56 min.", "PBEsol+U single point, 2 runs (28 atoms, 25 k-points, spin-polarised): 39 to 48 s each on 4 vCPUs (AMD EPYC).", "PBEsol+U single point (28 atoms, 96 k-points, spin-polarised): 26 s on 16 vCPUs (AMD EPYC).", "PBEsol+U search for the lowest filling of the orbitals (28 atoms, 9 k-points, spin-polarised, light settings): 44 s on 4 vCPUs (AMD EPYC).", "PBEsol+U relaxation (28 atoms, 25 k-points, spin-polarised, 6 steps): 31 s on 16 vCPUs (AMD EPYC).", "PBEsol+U single point with band energies, 2 runs (28 atoms, 96 k-points, spin-polarised): 83 s (bands at 24 k-points) and 89 s (bands at 42 k-points) on 16 vCPUs (Intel Xeon).", "PBEsol+U DFPT permittivity and Born charges with their ground state (28 atoms, 40 k-points, 160-point k-mesh for the field's response in a reduced basis, spin-polarised): 8.0 min on 16 vCPUs (AMD EPYC).", "phono3py and FourPhonon, phonon Boltzmann transport with three-phonon scattering and randomly sampled four-phonon processes, after a fit of force constants to given forces (28 atoms, 180 three-phonon q-points): 7.3 min on 16 vCPUs (AMD EPYC).", "Together these used 20 vCPU-hours."]}}